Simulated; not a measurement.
{"material": "C2/m Ni₃Sn₄(001) on Im-3m Na(100)", "family": "joints between two conductors", "design": {"substrate": "Na", "film": "Ni3Sn4", "fit": 1}, "method": "One abrupt interface between two stoichiometric slabs in vacuum, at 0 K, with the film strained to the substrate. Indices are on the axes of each space group's standard setting. Each crystal was relaxed beforehand in r²SCAN+rVV10 in VASP. The learned potential PET-MAD ranked its faces and endings, and with D3 chose the arrangement, and but for magnetic metals and some other magnets set the film's thinning and inner displacements and each slab's far face, which DFT holds as they are. r²SCAN+rVV10 in our DFT code (PAW, 480 eV, dipole correction) relaxed up to 6 Å on each side of the interface, and the same atoms of each slab alone, for up to three pairs of endings. The values are those of the pair with the highest work of separation less the cost of its two cuts, which is the potential's less what the bare slabs gain in DFT.", "check_against_measurements": {"summary": "The works were compared with published values for 30 pairs. The 6 pairs of solid elements, whose values rest on estimated surface energies, were 0.27 J/m² off (root mean square), but the 24 of a metal on a carbide, nitride or boride, mostly measured as liquid drops and then raised by 28% (the median by which the solid metals' calculated surface energies exceed their liquids' measured surface tensions), were 1.3 J/m² too high on average, and their differences hardly beat predicting none (1.15 against 1.26 J/m²). The work functions of 41 faces, nearly all of elements, were 0.31 eV off, and 0.11 eV too low on average. Works between other compounds, and the distance, are unchecked. About a fifth of the library was added after this comparison: most of its magnets, ordered alloys and semimetals, every crystal of over 24 atoms, and those with Pr, Nd or a noble gas.", "properties": {"work of separation": {"bar": "missed, with an error in a change of 1.18 J/m², against a bar of 0.45 and 1.44 for predicting no change", "least_change_taken_as_resolved": "1.45 J/m²"}, "contact potential": {"bar": "missed, with an error in a change of 0.41 eV, against a bar of 0.30 and 0.82 for predicting no change", "least_change_taken_as_resolved": "0.45 eV"}}}, "warnings": ["Nothing tests how far the two crystals would react in time, or whether this interface could be grown. Other faces, endings or oxygen contents can give very different values."], "caution": "Some of these results are doubtful; see the notes after them.", "substrate": {"formula": "Na", "space_group": "Im-3m", "lattice_lengths_A": [4.183, 4.183, 4.183], "face": "(100)", "cells_in_the_ending": 1, "outer_planes_before_relaxing": "Na, Na at 2.1 Å", "bare_work_function_eV": 2.66}, "film": {"formula": "Ni3Sn4", "space_group": "C2/m", "lattice_lengths_A": [12.135, 4.041, 5.201], "face": "(001)", "cells_in_the_ending": 1, "outer_planes_before_relaxing": "NiSn, Sn at 0.7 Å, Ni at 1.7 Å, Sn at 2.6 Å", "on_the_relaxed_bare_face": "each element's outermost atom lies at a depth of 0.0 Å for Sn and 0.1 Å for Ni", "note": "The lattice lengths are the unstrained crystal's, and the bare levels the strained film's.", "bare_work_function_eV": 4.45}, "fit": "3 cells of Ni₃Sn₄(001) on 4 of Na(100), with [130] along [001], in 70.0 Å² and 87 atoms; the film is strained by −2.4% and −2.5% in the plane and +2.5% along its normal", "values": {"work_of_separation_J_per_m2": 0.97, "shortest_distance_across_A": 2.69, "contact_potential_eV": 1.79}, "standard_errors": {}, "definitions": {"work_of_separation_J_per_m2": "The energy to part the interface into two relaxed slabs, with the film still strained.", "shortest_distance_across_A": "The shortest distance between an atom of the substrate and one of the film.", "contact_potential_eV": "The film's work function less the substrate's, on the bare faces that join."}, "search": ["the learned potential PET-MAD, with D3's dispersion, relaxed 32 placings, and has a work of separation of 1.09 J/m² for this one", "Ni₃Sn₄ ends, before relaxing and in one cell of its face, in NiSn, Sn at 0.7 Å, Ni at 1.7 Å, Sn at 2.6 Å"], "other_endings": [], "bonding": "shortest distance across 2.69 Å (Ni–Na, the film's atom first); contacts within 1.17 times their covalent radii and 0.7 Å of both atoms' shortest: Ni–Na 8.6 per nm² at 2.69–3.36 Å, Sn–Na 15.7 per nm² at 2.97–3.51 Å", "structure": {"cell_A": [[8.367, 0.0, 0.0], [0.0, 8.367, 0.0], [0.0, 0.0, 40.32]], "symbols": "Na Na Na Na Na Na Na Na Na Na Na Na Na Na Na Na Na Na Na Na Na Na Na Na Ni Sn Sn Ni Sn Sn Ni Ni Sn Sn Ni Sn Sn Ni Ni Sn Sn Ni Sn Sn Ni Ni Sn Sn Ni Sn Sn Ni Ni Sn Sn Ni Sn Sn Ni Ni Sn Sn Ni Sn Sn Ni Ni Sn Sn Ni Sn Sn Ni Ni Sn Sn Ni Sn Sn Ni Ni Sn Sn Ni Sn Sn Ni", "substrate_atoms": 24, "positions_from_the_learned_potential_A": [[2.1, 2.1, 7.29], [0.0, 0.0, 9.45], [2.09, 2.09, 11.52], [0.45, 8.18, 13.82], [1.85, 2.5, 16.88], [7.96, 8.2, 17.31], [2.1, 6.28, 7.29], [0.0, 4.19, 9.45], [2.09, 6.28, 11.52], [0.31, 4.38, 13.78], [2.54, 6.11, 16.79], [7.89, 4.9, 17.44], [6.28, 2.1, 7.29], [4.18, 0.0, 9.45], [6.28, 2.09, 11.52], [3.93, 0.16, 13.69], [6.64, 2.06, 15.0], [4.41, 0.29, 17.24], [6.28, 6.28, 7.29], [4.18, 4.19, 9.45], [6.28, 6.28, 11.52], [3.91, 4.03, 13.8], [5.99, 6.32, 15.16], [5.08, 3.48, 17.48], [7.13, 0.41, 32.89], [7.38, 2.96, 33.03], [4.06, 3.48, 32.52], [5.65, 1.9, 31.42], [7.29, 0.26, 30.41], [6.77, 3.57, 29.86], [4.19, 3.36, 29.7], [5.33, 5.01, 28.03], [8.31, 2.03, 27.91], [5.0, 2.54, 27.27], [6.61, 0.92, 26.3], [5.44, 4.87, 25.34], [7.71, 2.6, 24.69], [5.11, 2.4, 24.57], [6.25, 4.05, 22.91], [3.68, 3.85, 22.74], [5.94, 1.54, 22.2], [7.57, 8.3, 21.13], [6.42, 3.88, 20.24], [0.27, 1.71, 19.54], [6.08, 1.37, 19.66], [1.55, 3.2, 32.89], [1.8, 5.75, 33.03], [6.85, 6.27, 32.52], [0.07, 4.69, 31.42], [1.71, 3.05, 30.41], [1.19, 6.36, 29.86], [6.98, 6.15, 29.7], [8.12, 7.8, 28.03], [2.74, 4.81, 27.91], [7.79, 5.33, 27.27], [1.04, 3.71, 26.3], [8.23, 7.66, 25.34], [2.13, 5.39, 24.69], [7.9, 5.19, 24.57], [0.67, 6.86, 22.89], [6.46, 6.63, 22.72], [0.39, 4.37, 22.27], [2.0, 2.74, 21.21], [0.83, 6.72, 20.08], [3.03, 4.45, 19.49], [0.54, 4.21, 19.81], [4.34, 5.99, 32.89], [4.59, 0.17, 33.03], [1.28, 0.7, 32.52], [2.86, 7.48, 31.42], [4.5, 5.84, 30.41], [3.98, 0.78, 29.86], [1.4, 0.58, 29.7], [2.54, 2.22, 28.03], [5.52, 7.6, 27.91], [2.21, 8.12, 27.27], [3.82, 6.5, 26.3], [2.65, 2.08, 25.34], [4.92, 8.18, 24.69], [2.32, 7.98, 24.57], [3.46, 1.26, 22.89], [0.87, 1.05, 22.74], [3.15, 7.15, 22.19], [4.77, 5.52, 21.15], [3.58, 1.15, 20.13], [5.91, 7.1, 19.43], [3.33, 7.03, 19.67]], "relaxed_positions_A": [[2.1, 2.1, 7.29], [0.0, 0.0, 9.45], [2.09, 2.09, 11.52], [0.44, 8.17, 13.9], [1.81, 2.49, 16.94], [7.98, 8.2, 17.4], [2.1, 6.28, 7.29], [0.0, 4.19, 9.45], [2.09, 6.28, 11.52], [0.31, 4.39, 13.85], [2.49, 6.08, 16.85], [7.81, 4.91, 17.52], [6.28, 2.1, 7.29], [4.18, 0.0, 9.45], [6.28, 2.09, 11.52], [3.93, 0.16, 13.74], [6.64, 2.07, 15.12], [4.4, 0.26, 17.29], [6.28, 6.28, 7.29], [4.18, 4.19, 9.45], [6.28, 6.28, 11.52], [3.9, 4.02, 13.88], [5.99, 6.32, 15.25], [5.03, 3.46, 17.55], [7.12, 0.42, 32.94], [7.36, 2.97, 33.08], [4.05, 3.49, 32.57], [5.64, 1.91, 31.47], [7.28, 0.27, 30.46], [6.75, 3.58, 29.91], [4.17, 3.37, 29.75], [5.32, 5.02, 28.08], [8.3, 2.03, 27.96], [4.99, 2.55, 27.32], [6.6, 0.93, 26.35], [5.42, 4.88, 25.39], [7.69, 2.61, 24.74], [5.09, 2.41, 24.62], [6.23, 4.06, 22.96], [3.67, 3.86, 22.8], [5.93, 1.56, 22.23], [7.57, 8.3, 21.19], [6.43, 3.88, 20.29], [0.29, 1.69, 19.62], [6.08, 1.39, 19.71], [1.54, 3.21, 32.94], [1.79, 5.76, 33.08], [6.84, 6.28, 32.57], [0.06, 4.69, 31.47], [1.7, 3.06, 30.46], [1.17, 6.37, 29.91], [6.96, 6.16, 29.75], [8.1, 7.81, 28.08], [2.72, 4.82, 27.96], [7.78, 5.34, 27.32], [1.02, 3.72, 26.35], [8.21, 7.67, 25.39], [2.11, 5.4, 24.74], [7.88, 5.2, 24.62], [0.65, 6.87, 22.95], [6.44, 6.65, 22.78], [0.37, 4.38, 22.3], [2.01, 2.73, 21.28], [0.84, 6.69, 20.16], [3.04, 4.45, 19.58], [0.55, 4.19, 19.87], [4.33, 6.0, 32.94], [4.58, 0.18, 33.08], [1.26, 0.7, 32.57], [2.85, 7.48, 31.47], [4.49, 5.84, 30.46], [3.96, 0.79, 29.91], [1.38, 0.58, 29.75], [2.53, 2.23, 28.08], [5.51, 7.61, 27.96], [2.2, 8.13, 27.32], [3.81, 6.5, 26.35], [2.63, 2.09, 25.39], [4.9, 8.19, 24.74], [2.31, 7.99, 24.62], [3.45, 1.28, 22.95], [0.86, 1.06, 22.79], [3.14, 7.17, 22.23], [4.77, 5.52, 21.22], [3.6, 1.14, 20.19], [5.91, 7.11, 19.51], [3.34, 7.02, 19.74]], "largest_force_eV_per_A": 0.023}, "notes_on_the_results": {"warnings": ["The joined cell has rearranged, moving an atom of Na in Na by 1.3 Å, and another search could end elsewhere.", "In the joined cell, through much of the slab of Na, some distances between neighbours have changed by about 0.3 Å beyond any strain, so it may no longer have the structure that is named."]}, "run_times": ["structure search with the learned potential PET-MAD and D3 (87 atoms): 129 s on 16 vCPUs (AMD EPYC).", "r²SCAN+rVV10 relaxation of a slab in our DFT code, 3 runs (24 to 87 atoms): 55 to 276 s each on 16 vCPUs (Intel Xeon).", "r²SCAN+rVV10 single point of a slab in our DFT code, 3 runs (24 to 87 atoms): 40 to 422 s each on 16 vCPUs (Intel Xeon)."]}